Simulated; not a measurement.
{"formula": "MgZnSi2O6", "space_group": "C2/c", "property": "effective masses", "method": {"name": "r²SCAN without spin–orbit coupling or phonons, as the bare bands' conductivity masses, averaged over each edge's carriers at 300 K", "program": "The DFT code and BoltzTraP2 26.3.1", "known_error": "We have no test on bands as narrow as its holes', whose masses depend strongly on the functional, and whose real carriers often hop as small polarons, while in our tests the electrons' masses of 12 semiconductors were 8% off HSE06's."}, "notes": ["A carrier's mass is the harmonic mean over directions.", "The distance to the next band is the least at one k-point, among the states within 0.1 eV of the edge.", "Coordinates of k are in the reciprocal axes of the conventional cell.", "The remaining notes are on the crystal's structure and ground state.", "The gap in r²SCAN is typically 20 to 30% too narrow, by our tests."], "structure": {"cell": {"a": 9.684, "b": 9.083, "c": 5.282, "beta": 110.6}, "sites": [["Mg", "4e", 0, 0.1005, 0.25], ["Zn", "4e", 0, 0.7614, 0.25], ["Si", "8f", 0.1971, 0.4144, 0.2306], ["O", "8f", 0.12, 0.2574, 0.1273], ["O", "8f", 0.1232, 0.0832, 0.65], ["O", "8f", 0.1425, 0.4733, 0.472]], "relaxed_in": "r²SCAN", "starting_structure": "a calculated one from the Alexandria database"}, "values": {"electron_mass_mₑ": 0.48, "electron_masses_by_direction_mₑ": {"at 14° from the normal to the ab plane": 0.41, "along b": 0.51, "at 14° from a": 0.55}, "electron_density_of_states_mass_mₑ": 0.48, "effective_density_of_conduction_states_at_300_K_per_cm3": 8.3e+18, "conduction_bottom_at": "Γ", "distance_to_the_next_conduction_band_eV": 2.36, "hole_mass_mₑ": 7.9, "hole_masses_by_direction_mₑ": {"at 29° from the normal to the ab plane": 6.7, "along b": 7.0, "at 6° from [10−1]": 12}, "hole_density_of_states_mass_mₑ": 11, "effective_density_of_valence_states_at_300_K_per_cm3": 9e+20, "valence_top_at": "zone-boundary point k = (0.5, 0.5, −0.5)", "distance_to_the_next_valence_band_eV": 0.0}, "ground_state": {"method": "r²SCAN", "program": "dft", "energy_above_hull_meV_per_atom": 5, "magnetic_order": "none"}, "run_times": {"this_property": ["r²SCAN single point with band energies, 5 runs (20 atoms, 45 k-points): from 9 s (bands at 84 k-points) to 18 s (bands at 320 k-points) on 16 vCPUs (AMD EPYC), summing to 64 s.", "BoltzTraP2, band interpolation and Boltzmann transport (20 atoms, 7 bands, 562 irreducible k-points): 6 s on 4 vCPUs (AMD EPYC).", "Together these used 17 vCPU-minutes."]}}